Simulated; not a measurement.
{"formula": "KCoCl3", "space_group": "P6_3/mmc", "property": "refractive index and optical absorption", "method": {"name": "r²SCAN+U by independent particles, moved to HSE06's gap, without excitons, local fields, phonons or spin–orbit coupling", "program": "dft", "known_error": "We have no test on magnets, and in our tests on 54 other crystals with direct gaps over 1.2 eV, it missed the refractive index measured below the gap by 3% on average."}, "notes": ["In a magnet one shift for all transitions is crude, and those within an ion's own shell, which colour many such crystals, are missing.", "The onsets share the error of HSE06's gap. In our tests on 44 magnetic insulators of 3d metals, HSE06 missed the measured gap, mostly an edge of absorption, by 0.7 eV on average, and was usually too wide.", "The remaining notes are on the crystal's structure and ground state.", "In our tests on five chlorides and bromides, the gap in r²SCAN with a U was up to 1.5 eV too narrow.", "r²SCAN+U can choose the wrong magnetic order, or give one to a crystal that really has none."], "caution": "Some of these results are doubtful; see the notes after them.", "structure": {"cell": {"a": 6.929, "c": 5.931}, "sites": [["K", "2c", "1/3", "2/3", 0.25], ["Co", "2a", 0, 0, 0], ["Cl", "6h", 0.8375, 0.675, 0.25]], "relaxed_in": "r²SCAN+U (U = 2.3 eV on Co)", "starting_structure": "a calculated one from the Open Quantum Materials Database"}, "values": {"refractive_index_at_long_wavelengths": 1.71, "electronic_permittivity": 2.92, "refractive_index_at_589_nm": 1.73, "refractive_index_at_589_nm_by_polarisation": {"across c": 1.72, "along c": 1.75}, "birefringence_at_long_wavelengths": 0.027, "birefringence_at_589_nm": 0.029, "abbe_number": 40, "onset_of_direct_absorption_at_1_per_μm_eV": 4.42, "onset_above_band_gap_eV": 0.12, "onset_of_direct_absorption_at_10_per_μm_eV": 5.28, "direct_absorption_at_589_nm_per_μm": 0, "efficiency_of_an_ideal_solar_cell_0.5_μm_thick_by_direct_absorption_percent": 0.0}, "ground_state": {"method": "r²SCAN+U", "program": "dft", "energy_above_hull_meV_per_atom": 22, "magnetic_order": "antiferromagnetic"}, "notes_on_the_results": {"notes": ["Every transition is moved up by 1.36 eV, which makes the least direct gap 4.32 eV, as in HSE06. That is also its band gap, to within 0.02 eV.", "The transition across r²SCAN+U's least direct gap is forbidden or nearly so: its Kane energy 2|p|²/m is under 0.01 eV. No transition at that point up to 3.0 eV higher has a mean Kane energy of 1 eV.", "Some polarisation reaches 1 per μm at 4.38 eV, and at 5.22 eV all of them do, a spread of 0.84 eV. By axis, it is first reached at 4.40 eV across c and 5.22 eV along c.", "Up to 11 eV, the mean ε₂, smoothed by 0.1 eV, has peaks of 0.47 at 4.6 eV, 0.70 at 5.4 eV, 1.7 at 6.2 eV and 1.7 at 7.7 eV.", "The order of its spins splits polarisations that the given structure makes alike, so the spread of the onsets is unsure, and the birefringence may owe something to that order.", "The remaining notes are on the crystal's structure and ground state.", "Another structure of this formula, one built by analogy with a form of KMnCl₃, in space group Pnma, lies 22 meV per atom below the crystal."]}, "run_times": {"this_property": ["HSE06 single point with band energies (20 atoms, 18 k-points, bands at 7 k-points, spin-polarised): 72 s on 16 vCPUs (Intel Xeon).", "r²SCAN+U single point with independent-particle optics (20 atoms, 126 k-points, 204 bands, k·p interpolation between the k-points, spin-polarised): 2.3 min on 16 vCPUs (Intel Xeon).", "r²SCAN+U single point with independent-particle optics (20 atoms, 126 k-points, 1 k-point for the optics, 60 empty bands, spin-polarised): 58 s on 16 vCPUs (Intel Xeon).", "Together these used 72 vCPU-minutes."]}}